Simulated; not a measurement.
{"formula": "Ti3TaC2", "space_group": "R-3m", "property": "electric field gradients and quadrupole couplings", "method": {"name": "r²SCAN", "program": "dft", "known_error": "In our tests on 74 crystals, 83 quadrupole couplings of various elements lay typically 10% from the measured ones, and within 25% four times in five, though small ones can be far off."}, "notes": ["The gradients are for atoms at rest. Vzz is the tensor's principal value of largest size. A coupling is the size of eQVzz/h, for the isotope's tabulated quadrupole moment Q (Stone, IAEA, INDC(NDS)-0833, 2021). A site's number counts its element's sites in the structure's order.", "Spin–orbit coupling is left out, which can move the gradients at and beside Ta. In our tests it moved some heavy elements' by next to nothing, and Bi's in Bi₂Se₃ by over half."], "caution": "Some of these results are doubtful; see the notes after them.", "structure": {"cell": {"a": 6.19, "c": 14.503}, "sites": [["Ti", "18h", 0.1644, 0.8356, 0.0796], ["Ta", "6c", 0, 0, 0.2544], ["C", "3a", 0, 0, 0], ["C", "9e", 0.5, 0, 0]], "relaxed_in": "r²SCAN", "starting_structure": "a calculated one from the Alexandria database"}, "values": {"sites": {"Ti": {"Vzz_1e21_V_per_m2": 0.79, "asymmetry": 0.52, "Vzz_axis": "at 34° to its shortest bond (to C)", "isotope": "49Ti", "quadrupole_coupling_size_MHz": 4.72, "highest_NQR_line_MHz": 0.984}, "Ta": {"Vzz_1e21_V_per_m2": -2.18, "asymmetry": 0.0, "isotope": "181Ta", "quadrupole_coupling_size_MHz": 167, "highest_NQR_line_MHz": 35.8}, "C1": {"Vzz_1e21_V_per_m2": 0.61, "asymmetry": 0.0}, "C2": {"Vzz_1e21_V_per_m2": 0.89, "asymmetry": 0.74}}}, "ground_state": {"method": "r²SCAN", "program": "dft", "energy_above_hull_meV_per_atom": 62, "magnetic_order": "none"}, "notes_on_the_results": {"notes": ["At Ta, C1 and C2, a coarser mesh of k-points may change the gradient by up to a quarter, or by 0.04 × 10²¹ V/m² where it is small."]}, "run_times": {"this_property": ["r²SCAN single point with electric field gradients (12 atoms, 11×11×11 k-mesh): 9 s on 16 vCPUs (AMD EPYC).", "r²SCAN single point with electric field gradients (12 atoms, 8×8×8 k-mesh): 22 s on 4 vCPUs (Intel Xeon).", "Together these used 3.9 vCPU-minutes."]}}